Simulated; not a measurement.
{"formula": "(ClO2)SbF6", "space_group": "P2/c", "property": "band gap", "method": {"name": "HSE06, without phonons or spin–orbit coupling, but for the values that name the coupling", "program": "dft", "known_error": "In our tests on crystals of molecules or rare-gas atoms, HSE06's gap was 2 to 4.6 eV narrower than our G₀W₀'s and 3.8 narrower than one measured band gap, though 0.3 above one edge of absorption."}, "notes": ["The change that spin–orbit coupling makes to the gap is from HSE06 made self-consistent with it.", "Coordinates of k are in the reciprocal axes of the conventional cell."], "structure": {"cell": {"a": 7.002, "b": 5.662, "c": 10.148, "beta": 136.21}, "sites": [["Sb", "2e", 0, 0.0104, 0.25], ["Cl", "2f", 0.5, 0.6258, 0.25], ["O", "4g", 0.2987, 0.4967, 0.0793], ["F", "4g", 0.2209, 0.2395, 0.7877], ["F", "4g", 0.2306, 0.2402, 0.289], ["F", "4g", 0.2237, 0.0044, 0.5136]], "relaxed_in": "r²SCAN+rVV10", "starting_structure": "a measured one from the Crystallography Open Database"}, "values": {"band_gap_eV": 4.14, "gap_type": "direct", "valence_top_at": "zone-boundary point k = (0.5, 0.5, −1)", "conduction_bottom_at": "zone-boundary point k = (0.5, 0.5, −1)", "least_direct_gap_eV": 4.14, "band_gap_with_spin_orbit_eV": 4.14, "least_direct_gap_with_spin_orbit_eV": 4.14}, "ground_state": {"method": "r²SCAN+rVV10", "program": "dft", "energy_above_hull_meV_per_atom": 0, "band_gap_eV": 2.7, "band_gap_with_spin_orbit_eV": 2.7, "magnetic_order": "none"}, "notes_on_the_results": {"notes": ["The conduction bands are as low at the zone-boundary point k = (0.5, 0, −1), to within 0.01 eV.", "The remaining notes are on the crystal's structure and ground state.", "Its volume ends 6% smaller than in the measured structure from which it began. The calculation leaves out thermal and zero-point expansion."]}, "run_times": {"this_property": ["HSE06 single point with band energies, 2 runs (20 atoms): 17 s (3×3×3 k-mesh, bands at 2 k-points) and 20 s (36 k-points, bands at 7 k-points) on 16 vCPUs (AMD EPYC).", "HSE06+SOC single point with band energies (20 atoms, 3×3×3 k-mesh, bands at 2 k-points): 85 s on 32 vCPUs (AMD EPYC).", "Together these used 55 vCPU-minutes."]}}